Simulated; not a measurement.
{"formula": "Mg2Pd3Cu", "space_group": "P-3m1", "property": "surface energy and work function", "of": {"face": "(0 0 0 1)", "terminations": ["Mg, with Pd at 0.84 Å beneath it as cut", "Pd, with Mg at 0.94 Å beneath it as cut"]}, "method": {"name": "r²SCAN on a slab", "program": "dft", "known_error": "In our r²SCAN tests, work functions were 0.2 eV too low on average and up to 0.7 (37 faces of 16 crystals), and five elements' mean surface energies within 21% of measurement; compounds' are untested."}, "notes": ["The surface stress is rough: in our test on one face of a metal, it went from 0.8 to 1.9 N/m with the mesh and the thickness.", "The cut breaks 30.4 Mg–Pd (2.69 to 2.72 Å), 18.2 Mg–Mg (3.14 Å), 18.2 Pd–Pd (3.08 Å) and 6.1 Pd–Cu (2.67 Å) bonds per nm², for the two new faces together.", "The slab's two sides differ, so its energy and stress are their means, and any pair of numbers is in the order of the terminations.", "The slab is bare and stoichiometric. A learned potential (PET-OMat) chose its cut and starting positions, from which r²SCAN relaxed it, with its middle held. A reconstruction may have been missed, and no other thickness was tried."], "values": {"mean_surface_energy_J_per_m2": 1.52, "work_function_eV": [3.19, 4.15], "mean_tensile_surface_stress_averaged_over_directions_N_per_m": 1.0, "outer_atoms_move_out_from_slab_middle_A": [{"Mg": -0.04}, {"Pd": -0.26}]}, "structure": {"cell": {"a": 4.359, "c": 5.333}, "sites": [["Mg", "2d", "1/3", "2/3", 0.1768], ["Pd", "1a", 0, 0, 0], ["Pd", "2d", "1/3", "2/3", 0.6664], ["Cu", "1b", 0, 0, 0.5]], "relaxed_in": "r²SCAN", "starting_structure": "a calculated one from the Alexandria database", "slab": {"atoms": 18, "thickness_A": 16.0, "surface_cell": {"a": 4.36, "b": 4.36, "gamma": 120.0}}}, "ground_state": {"method": "r²SCAN", "program": "dft", "energy_above_hull_meV_per_atom": 0, "magnetic_order": "none"}, "notes_on_the_results": {"notes": ["Another cut of this face gives 1.45 J/m²."]}, "run_times": {"this_property": ["The learned potential PET-OMat, first guess at the structure, which DFT may not use (6 atoms): 7 s on 4 vCPUs (AMD EPYC).", "The learned potential PET-OMat, screening and relaxations of candidate slabs, 4 runs (at most 112 atoms): from 22 s (1 face) to 3.1 min (14 faces) on 16 vCPUs (AMD EPYC), summing to 4.4 min.", "r²SCAN relaxation in a fixed cell, 5 runs (cell with vacuum): from 26 s (18 atoms, 81 k-points, 5 steps) to 86 s (48 atoms, 35 k-points, 4 steps) on 16 vCPUs (Intel Xeon), summing to 4.1 min.", "r²SCAN single point, 7 runs: from 21 s (18 atoms, 169 k-points, cell with vacuum) to 3.1 min (48 atoms, 77 k-points, cell with vacuum) on 16 vCPUs (Intel Xeon), summing to 11 min.", "r²SCAN single point, 3 runs (6 atoms): from 33 s (13×13×13 k-mesh) to 3.0 min (2,640 k-points) on 4 vCPUs (Intel Xeon), summing to 6.3 min.", "Together these used 5.5 vCPU-hours.", "These runs were for 5 cuts of its faces together."]}}